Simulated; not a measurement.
{"formula": "LiEuTiO4", "space_group": "Pbcm", "property": "phonon spectrum", "method": {"name": "harmonic phonons by finite displacements in r²SCAN", "program": "Our DFT code for the forces and phonopy 4.13 for the interpolation, with our own scripts for the force constants and sums", "known_error": "In our tests of r²SCAN, 11 of 136 crystals with a measured structure had an imaginary mode, and in 7 crystals whose lowest mode was at 20i to 73i cm⁻¹, VASP's lay within 9 cm⁻¹ of it."}, "notes": ["The force constants are from frozen waves at 8 distinct wavevectors, on a superlattice that is at least 10 Å across.", "The electrons are smeared by 0.15 eV, which weakens any anomaly that comes from the Fermi surface.", "The zone's boundary is listed only where a wave doubles the cell.", "The k-points can move a metal's low modes far: in our tests a denser mesh raised one by half in one metal, and made a large imaginary one real in another.", "The dispersion's lines are in the reciprocal axes of the conventional cell, and run from Γ up to the wave that doubles the primitive cell. A point with * is interpolated, which is least sure for the lowest branches, and can make a real mode imaginary.", "A negative frequency is an imaginary one.", "Wavevectors q are in the reciprocal axes of the conventional cell.", "The remaining notes are on the crystal's structure and ground state.", "r²SCAN puts Eu's filled 4f levels too high, which narrows the gap of a compound of divalent Eu or closes it, and its volume can be 5% too small. It also binds trivalent Eu too weakly, by about 0.6 eV for each Eu atom beyond its usual error, in our test against measurement.", "Beside the open 4f shell of trivalent Ce, Eu or Yb, the gap in r²SCAN usually opens at the 4f levels, and was 4 to 8 times too narrow in our tests on five oxides.", "r²SCAN can choose the wrong magnetic order, or give one to a crystal that really has none."], "caution": "Some of these results are doubtful; see the notes after them.", "values": {"has_imaginary_modes": true, "most_imaginary_frequency_cm-1": -101, "most_imaginary_at": "Γ", "highest_frequency_cm-1": 858, "optical_frequencies_at_gamma_cm-1": [-101, -65, 37, 62, 87, 130, 134, 136, 137, 142, 144, 150, 158, 158, 166, 170, 183, 201, 202, 208, 210, 213, 213, 219, 228, 233, 236, 252, 254, 273, 286, 294, 295, 297, 298, 301, 304, 309, 315, 316, 317, 319, 329, 349, 356, 363, 374, 377, 379, 380, 404, 411, 413, 416, 416, 438, 447, 448, 451, 455, 459, 463, 471, 497, 503, 503, 516, 519, 520, 521, 536, 562, 562, 586, 586, 756, 757, 769, 824, 824, 857], "frequencies_at_zone_boundary_cm-1": {"q = (1/2, 0, 0)": [-89, -61, 30, 39, 45, 46, 50, 69, 105, 106, 131, 136, 138, 139, 150, 168, 170, 182, 186, 193, 195, 201, 201, 205, 210, 213, 213, 233, 233, 234, 241, 272, 286, 294, 295, 297, 299, 299, 300, 305, 309, 310, 316, 321, 323, 331, 336, 351, 363, 377, 379, 394, 395, 402, 404, 404, 414, 416, 447, 447, 447, 449, 451, 460, 464, 490, 496, 504, 506, 517, 518, 519, 520, 535, 562, 562, 586, 586, 756, 757, 773, 824, 824, 857], "q = (0, 1/2, 0)": [-79, -79, 49, 49, 57, 57, 99, 99, 123, 123, 138, 138, 150, 150, 153, 153, 165, 165, 185, 185, 205, 205, 226, 226, 229, 229, 250, 250, 261, 261, 280, 280, 280, 280, 306, 306, 310, 310, 319, 319, 335, 335, 338, 338, 346, 346, 357, 357, 365, 365, 372, 372, 391, 391, 409, 409, 411, 411, 427, 427, 433, 433, 448, 448, 477, 477, 485, 485, 504, 504, 523, 523, 535, 535, 543, 543, 702, 702, 778, 778, 800, 800, 816, 816], "q = (1/2, 1/2, 0)": [-73, -73, 27, 27, 65, 65, 96, 96, 123, 123, 134, 134, 152, 152, 156, 156, 168, 168, 182, 182, 209, 209, 222, 222, 224, 224, 252, 252, 261, 261, 280, 280, 283, 283, 301, 301, 309, 309, 327, 327, 338, 338, 339, 339, 342, 342, 358, 358, 367, 367, 372, 372, 387, 387, 409, 409, 414, 414, 419, 419, 433, 433, 456, 456, 465, 465, 496, 496, 502, 502, 523, 523, 535, 535, 543, 543, 702, 702, 778, 778, 800, 800, 816, 816], "q = (0, 0, 1/2)": [60, 60, 63, 63, 97, 97, 99, 99, 130, 130, 141, 141, 151, 151, 155, 155, 174, 174, 180, 180, 230, 230, 245, 245, 250, 250, 254, 254, 265, 265, 272, 272, 283, 283, 287, 287, 307, 307, 321, 321, 332, 332, 343, 343, 347, 347, 365, 365, 369, 369, 386, 386, 390, 390, 392, 392, 396, 396, 418, 418, 442, 442, 461, 461, 465, 465, 480, 480, 496, 496, 503, 503, 552, 552, 552, 552, 701, 701, 771, 771, 801, 801, 811, 811], "q = (1/2, 0, 1/2)": [62, 62, 68, 68, 95, 95, 110, 110, 111, 111, 139, 139, 156, 156, 162, 162, 165, 165, 193, 193, 226, 226, 234, 234, 258, 258, 260, 260, 267, 267, 267, 267, 272, 272, 302, 302, 308, 308, 312, 312, 338, 338, 339, 339, 346, 346, 363, 363, 366, 366, 386, 386, 392, 392, 394, 394, 403, 403, 416, 416, 430, 430, 456, 456, 477, 477, 487, 487, 487, 487, 505, 505, 552, 552, 552, 552, 701, 701, 772, 772, 801, 801, 810, 810], "q = (0, 1/2, 1/2)": [76, 76, 76, 76, 93, 93, 93, 93, 129, 129, 129, 129, 156, 156, 156, 156, 185, 185, 185, 185, 198, 198, 198, 198, 251, 251, 251, 251, 271, 271, 271, 271, 310, 310, 310, 310, 321, 321, 321, 321, 338, 338, 338, 338, 355, 355, 355, 355, 390, 390, 390, 390, 392, 392, 392, 392, 418, 418, 418, 418, 457, 457, 457, 457, 472, 472, 472, 472, 512, 512, 512, 512, 540, 540, 540, 540, 728, 728, 728, 728, 791, 791, 791, 791], "q = (1/2, 1/2, 1/2)": [79, 79, 79, 79, 103, 103, 103, 103, 126, 126, 126, 126, 141, 141, 141, 141, 178, 178, 178, 178, 213, 213, 213, 213, 252, 252, 252, 252, 278, 278, 278, 278, 310, 310, 310, 310, 311, 311, 311, 311, 334, 334, 334, 334, 358, 358, 358, 358, 390, 390, 390, 390, 397, 397, 397, 397, 423, 423, 423, 423, 446, 446, 446, 446, 475, 475, 475, 475, 514, 514, 514, 514, 540, 540, 540, 540, 728, 728, 728, 728, 791, 791, 791, 791]}, "dispersion_cm-1": {"(ζ, 0, 0)": {"ζ = 0": [-101, -65, 0, 0, 0, 37, 62, 87, 130, 134, 136, 137, 142, 144, 151, 158, 158, 166, 170, 183, 201, 202, 208, 210, 213, 213, 219, 228, 233, 236, 252, 254, 273, 286, 294, 295, 297, 298, 301, 304, 309, 315, 316, 317, 319, 329, 349, 356, 363, 374, 377, 379, 380, 404, 411, 413, 415, 416, 438, 447, 448, 451, 455, 459, 463, 471, 497, 503, 503, 516, 519, 520, 521, 536, 562, 562, 586, 586, 756, 757, 769, 824, 824, 857], "ζ = 1/4*": [-96, -63, 23, 28, 31, 40, 53, 80, 117, 120, 132, 135, 136, 146, 148, 160, 178, 179, 181, 183, 187, 199, 203, 210, 213, 214, 221, 229, 233, 240, 244, 260, 280, 286, 295, 297, 299, 300, 305, 309, 309, 309, 317, 319, 319, 325, 346, 350, 363, 377, 379, 384, 386, 404, 409, 409, 415, 416, 441, 447, 449, 451, 451, 460, 463, 480, 497, 503, 505, 516, 519, 520, 520, 536, 562, 562, 586, 586, 756, 757, 771, 824, 824, 858], "ζ = 1/2": [-89, -61, 30, 39, 45, 46, 50, 69, 105, 106, 131, 136, 138, 139, 150, 168, 170, 182, 186, 193, 195, 201, 201, 205, 210, 213, 213, 233, 233, 234, 241, 272, 286, 294, 295, 297, 299, 299, 300, 305, 309, 310, 316, 321, 323, 331, 336, 351, 363, 377, 379, 394, 395, 402, 404, 404, 414, 416, 447, 447, 447, 449, 451, 460, 464, 490, 496, 504, 506, 517, 518, 519, 520, 535, 562, 562, 586, 586, 756, 757, 773, 824, 824, 857]}, "(0, ζ, 0)": {"ζ = 0": [-101, -65, 0, 0, 0, 37, 62, 87, 130, 134, 136, 137, 142, 144, 151, 158, 158, 166, 170, 183, 201, 202, 208, 210, 213, 213, 219, 228, 233, 236, 252, 254, 273, 286, 294, 295, 297, 298, 301, 304, 309, 315, 316, 317, 319, 329, 349, 356, 363, 374, 377, 379, 380, 404, 411, 413, 415, 416, 438, 447, 448, 451, 455, 459, 463, 471, 497, 503, 503, 516, 519, 520, 521, 536, 562, 562, 586, 586, 756, 757, 769, 824, 824, 857], "ζ = 1/4*": [-97, -60, 42, 57, 59, 63, 72, 75, 119, 121, 123, 142, 150, 152, 155, 156, 166, 170, 187, 194, 200, 204, 207, 207, 217, 224, 227, 243, 246, 253, 269, 275, 279, 279, 285, 305, 308, 309, 310, 312, 318, 319, 334, 338, 339, 340, 344, 357, 371, 372, 373, 389, 398, 399, 413, 416, 416, 421, 421, 427, 432, 442, 444, 450, 453, 472, 481, 494, 512, 515, 517, 525, 526, 536, 555, 555, 634, 655, 743, 767, 778, 827, 829, 843], "ζ = 1/2": [-79, -79, 49, 49, 57, 57, 99, 99, 123, 123, 138, 138, 150, 150, 153, 153, 165, 165, 185, 185, 205, 205, 226, 226, 229, 229, 250, 250, 261, 261, 280, 280, 280, 280, 306, 306, 310, 310, 319, 319, 335, 335, 338, 338, 346, 346, 357, 357, 365, 365, 372, 372, 391, 391, 409, 409, 411, 411, 427, 427, 433, 433, 448, 448, 477, 477, 485, 485, 504, 504, 523, 523, 535, 535, 543, 543, 702, 702, 778, 778, 800, 800, 816, 816]}, "(0, 0, ζ)": {"ζ = 0": [-101, -65, 0, 0, 0, 37, 62, 87, 130, 134, 136, 137, 142, 144, 151, 158, 158, 166, 170, 183, 201, 202, 208, 210, 213, 213, 219, 228, 233, 236, 252, 254, 273, 286, 294, 295, 297, 298, 301, 304, 309, 315, 316, 317, 319, 329, 349, 356, 363, 374, 377, 379, 380, 404, 411, 413, 415, 416, 438, 447, 448, 451, 455, 459, 463, 471, 497, 503, 503, 516, 519, 520, 521, 536, 562, 562, 586, 586, 756, 757, 769, 824, 824, 857], "ζ = 1/4*": [-59, 55, 57, 63, 65, 66, 101, 120, 120, 121, 124, 132, 135, 146, 150, 162, 165, 184, 200, 201, 206, 211, 221, 225, 226, 237, 240, 243, 245, 250, 254, 267, 278, 289, 293, 296, 297, 303, 308, 312, 314, 323, 324, 338, 342, 348, 350, 357, 369, 375, 377, 378, 384, 396, 404, 414, 415, 421, 425, 432, 434, 442, 447, 451, 452, 468, 486, 491, 493, 514, 517, 522, 529, 530, 576, 576, 620, 641, 742, 771, 773, 826, 828, 842], "ζ = 1/2": [60, 60, 63, 63, 97, 97, 99, 99, 130, 130, 141, 141, 151, 151, 155, 155, 174, 174, 180, 180, 230, 230, 245, 245, 250, 250, 254, 254, 265, 265, 272, 272, 283, 283, 287, 287, 307, 307, 321, 321, 332, 332, 343, 343, 347, 347, 365, 365, 369, 369, 386, 386, 390, 390, 392, 392, 396, 396, 418, 418, 442, 442, 461, 461, 465, 465, 480, 480, 496, 496, 503, 503, 552, 552, 552, 552, 701, 701, 771, 771, 801, 801, 811, 811]}}, "density_of_states": {"bin_width_cm-1": 50, "percent_of_modes": [1, 6, 8, 8, 9, 10, 12, 10, 10, 7, 7, 2, 0, 1, 2, 3, 3, 0], "percent_imaginary": 1.0}, "mean_frequency_cm-1": null, "zero_point_energy_meV_per_atom": null, "vibrational_entropy_J_per_K_mol_atoms": null, "isochoric_heat_capacity_J_per_K_mol_atoms": null}, "structure": {"cell": {"a": 11.447, "b": 5.384, "c": 5.307}, "sites": [["Li", "4c", -0.0135, 0.25, 0], ["Eu", "4d", 0.3813, 0.5221, 0.25], ["Ti", "4d", 0.2122, 0.0081, 0.25], ["O", "4c", 0.2615, 0.25, 0], ["O", "4c", 0.7649, 0.25, 0], ["O", "4d", 0.0581, 0.0245, 0.25], ["O", "4d", 0.4239, 0.9453, 0.25]], "relaxed_in": "r²SCAN", "starting_structure": "a measured one from the Crystallography Open Database"}, "ground_state": {"method": "r²SCAN", "program": "our DFT code", "energy_above_hull_meV_per_atom": 50, "magnetic_order": "ferromagnetic", "kind_of_order_is_decided_in_this_method": false}, "notes_on_the_results": {"notes": ["The imaginary modes weren't calculated again with more k-points, although too few can make one where the bands are steep.", "There are imaginary modes at 4 of the 8 wavevectors that were calculated. The lowest calculated mode is 101i cm⁻¹ at Γ. It has 53% of its kinetic energy on O and 43% on Eu, and moves the atoms mostly along c. O moves furthest. So in r²SCAN the crystal would distort at 0 K, but that functional can invent such a mode in a magnetic metal. In our test it gave a stable ferromagnet (hcp Co) a mode of about 250i cm⁻¹ in two codes, where PBEsol has a real one at 266 cm⁻¹.", "The sums over the modes don't count as values, since they need every mode to be real. With every imaginary mode, which is 1.0% of all, taken as a real one of the same size, the sums over the zone give a mean frequency of 348 cm⁻¹, a zero-point energy of 64.7 meV per atom, and at 298 K an entropy of 19.9 and a heat capacity of 19.4 J/(K·mol of atoms).", "It's calculated as a metal, without LO–TO splitting, so if the real crystal has a gap, the top of each band of modes may be too low.", "The forces are those of its calculated ferromagnetic order at 0 K.", "The remaining notes are on the crystal's structure and ground state.", "Its Eu has a moment of about 6 μB, which marks it as trivalent, or nearly so. The real trivalent ion has no moment in its ground state, since its orbital moment, which is left out here, cancels its spin. r²SCAN also puts its one empty majority-spin 4f level at or just above the Fermi level, which closes any real gap or makes it far too narrow.", "The magnetic order is undecided, since the lowest states are too close to rank with confidence."]}, "run_times": {"this_property": ["Our DFT code, r²SCAN single point, 116 runs (spin-polarised): from 52 s (28 atoms, 128 k-points) to 8.8 min (56 atoms, 64 k-points) on 16 vCPUs, summing to 5.7 h.", "phonopy, phonon spectrum and thermal properties from given force constants (28 atoms): 2 s on 4 vCPUs (Intel Xeon).", "phonopy, phonon density of states from given force constants (28 atoms): 1 s on 4 vCPUs (Intel Xeon).", "phonopy, phonon dispersion from given force constants (28 atoms): 1 s on 4 vCPUs (Intel Xeon).", "Together these used 91 vCPU-hours."]}}